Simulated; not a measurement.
{"formula": "Tl3LaY2S6", "space_group": "C2/m", "property": "orbital make-up of the electronic states", "method": {"name": "r²SCAN+rVV10, with Löwdin's projections of the states", "program": "our DFT code", "known_error": "In our tests on 61 crystals, our DFT code and VASP agreed within 0.05 eV on a centre and 1 point on a share nine times in ten, but another choice of orbitals often changes a share by 10 to 60% of itself, and typically moves a centre by 0.1 eV, or by 0.3 for an early metal's d and 0.7 for a metal's p."}, "notes": ["Our DFT code projects the states on free atoms' orbitals, made orthogonal by Löwdin's method, and our own script averages over energy, so counts and shares are approximate.", "A shell's centre is the mean energy of the middle 80% of its filled states, over all its element's atoms, and its marks are the means around their 10% and 90% points. Its count includes its share of the bonds, so a formally empty shell has one too.", "Energies are from the valence-band top, and states are counted down to −12 eV, or −17 for Tl 6s, Tl 6p, La 5d, Y 4d and S 3p. A shell may have gaps between its marks, so its centre is a mean and needn't be a level. Weight in a distant band can pull a mark far out, and the centre too.", "The shares of the highest filled and the lowest empty state are means over any states that are degenerate with them. Those within 0.3 eV can differ, since a flatter band nearby can outweigh that state.", "The rest of the states lies in shells that aren't named, such as most elements' outer s, or in no orbital, as between the atoms. Most metals' empty p shells aren't projected on, so their neighbours' counts and shares take in part of that weight.", "The d shells of La and Y are wide enough to take in part of the neighbours' states, so their weight in the filled states can be too high.", "The f shell of La is empty in the free atom, so its count is mixed in from other states, and its weight in the filled states depends much on the projection.", "r²SCAN puts the empty f levels of La too low, so their share of the lowest empty states can be too high.", "These states are calculated without spin–orbit coupling, which would split Tl 6p.", "The remaining notes are on the crystal's structure and ground state.", "The gap in r²SCAN+rVV10 is typically 20 to 30% too narrow, by our tests.", "With spin–orbit coupling a gap in r²SCAN+rVV10 is usually too narrow, so it needn't be nearer the real one than the gap without."], "structure": {"cell": {"a": 7.073, "b": 12.24, "c": 7.788, "beta": 107.58}, "sites": [["Tl", "2a", 0, 0, 0], ["Tl", "4g", 0, 0.3352, 0], ["La", "2d", 0, 0.5, 0.5], ["Y", "4h", 0, 0.1666, 0.5], ["S", "4i", 0.2205, 0, 0.7006], ["S", "8j", 0.2413, 0.3266, 0.7039]], "relaxed_in": "r²SCAN+rVV10", "starting_structure": "a calculated one from the Alexandria database"}, "values": {"filled_shells": {"Tl 6s": {"electrons_per_atom": 1.9, "centre_eV": -4.47, "lower_mark_eV": -6.0, "upper_mark_eV": -1.2}, "Tl 6p": {"electrons_per_atom": 0.9, "centre_eV": null, "lower_mark_eV": null, "upper_mark_eV": -2.0}, "La 5d": {"electrons_per_atom": 1.7, "centre_eV": null, "lower_mark_eV": null, "upper_mark_eV": -1.6}, "La 4f": {"electrons_per_atom": 0.2, "centre_eV": -1.8, "lower_mark_eV": -3.4, "upper_mark_eV": -0.9}, "Y 4d": {"electrons_per_atom": 1.7, "centre_eV": null, "lower_mark_eV": null, "upper_mark_eV": -1.6}, "S 3p": {"electrons_per_atom": 4.7, "centre_eV": -2.42, "lower_mark_eV": -4.0, "upper_mark_eV": -1.3}}, "shares_within_0.3_eV_of_the_valence_band_top_percent": {"S 3p": 73, "Tl 6s": 20, "La 4f": 3, "Y 4d": 1, "Tl 6p": 1, "the rest": 2}, "shares_within_0.3_eV_of_the_conduction_band_bottom_percent": {"Y 4d": 28, "Tl 6p": 27, "La 5d": 18, "S 3p": 12, "La 4f": 4, "Tl 6s": 1, "the rest": 11}, "shares_of_the_highest_filled_state_percent": {"S 3p": 75, "Tl 6s": 20, "La 4f": 3, "the rest": 2}, "shares_of_the_lowest_empty_state_percent": {"Tl 6p": 52, "S 3p": 14, "Y 4d": 8, "La 4f": 6, "La 5d": 5, "Tl 6s": 1, "the rest": 14}}, "ground_state": {"method": "r²SCAN+rVV10", "program": "our DFT code", "energy_above_hull_meV_per_atom": 10, "magnetic_order": "none"}, "notes_on_the_results": {"notes": ["Part of Tl 6p lies far down, among the s bands, which pull its lower mark down to −12.3 eV, and can pull its centre too, which comes out at −4.74 eV, so neither is given as a value.", "Part of La 5d lies far down, among the s bands, which pull its lower mark down to −12.2 eV, and can pull its centre too, which comes out at −3.85 eV, so neither is given as a value.", "Part of Y 4d lies far down, among the s bands, which pull its lower mark down to −12.1 eV, and can pull its centre too, which comes out at −3.74 eV, so neither is given as a value."]}, "run_times": {"this_property": ["Our DFT code, r²SCAN+rVV10 single point with density of states (12 atoms, 100 k-points, 800-point k-mesh for the density of states): 66 s on 16 vCPUs (Intel Xeon)."]}}